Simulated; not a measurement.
{"formula": "AgSb2F12", "space_group": "P-1", "property": "one free layer's structure and bands, and the energy to peel it off the crystal", "method": {"name": "r²SCAN+rVV10, with HSE06 for the gap that is marked so", "program": "dft", "known_error": "Layers with moments or a Hubbard U are all but untested against measurement, and in our tests of r²SCAN+rVV10 on others its exfoliation energies lay within the wide scatter of measurements for three crystals and 35% under the one measurement for a fourth, the gaps of 11 monolayers were on average a fifth narrower than tunnelling spectra give on a substrate (which itself narrows them), and the ionisation energies of three dichalcogenides were within 0.15 eV of the usual values on a substrate, so that with the narrow gaps their affinities came out 0.4 to 0.6 eV too large, while wide-gap BN's ionisation energy was 1.5 eV too small. Those tests were all without HSE06."}, "notes": ["The gap is called direct or indirect in the zone of the layer's magnetic cell.", "Here k is in the reciprocal vectors of the layer's cell.", "The layer's other figures leave out spin–orbit coupling.", "The free layer keeps the order of spins that it has within the crystal, and no other was tried.", "The shortest contact between the crystal's layers is F–F.", "The layer was relaxed with about 14 Å of vacuum between its images, keeping its symmetry, and wasn't tested for distortions or unstable vibrations. Its cell is converged to about 0.3% by its stress, with any steps made between relaxations in fixed cells.", "The space group and the ground state are the bulk crystal's, as are the sizes of the errors in the later notes, though their warnings about the method hold for the layer too.", "The remaining notes are on the crystal's structure and ground state.", "Without a U, the gap in r²SCAN+rVV10 of a compound with moments on an open d shell can be several times too narrow.", "r²SCAN+rVV10 can choose the wrong magnetic order, or give one to a crystal that really has none."], "caution": "Some of these results are doubtful; see the notes after them.", "values": {"exfoliation_energy_meV_per_Å2": 17.0, "exfoliation_energy_meV_per_atom": 28, "layer_band_gap_eV": 1.17, "layer_gap_is_direct": null, "layer_least_direct_gap_eV": 1.17, "layer_least_direct_gap_at": "k = (0, 0.5)", "layer_band_gap_hse06_eV": 3.08, "layer_band_gap_with_spin_orbit_eV": 1.15, "layer_ionisation_energy_eV": 10.33, "layer_electron_affinity_eV": 9.17, "layer_magnetic_order": "antiferromagnetic", "layer_thickness_between_outermost_nuclei_Å": 7.51, "layer_strain_when_freed_percent": {"least": -0.2, "greatest": 0.3}, "layer_spacing_in_the_crystal_Å": 8.26, "shortest_contact_between_layers_Å": 2.83}, "structure": {"free_layer": {"layer_group_in_its_standard_setting": "p-1", "cell": {"a": 5.819, "b": 8.569, "gamma": 93.99}, "columns": ["element", "x", "y", "height_Å", "moment_within_its_sphere_μB"], "atoms": [["Ag", 0.0, 0.0, 0.0, 0.62], ["Ag", 0.5, 0.5, 0.0, -0.62], ["Sb", 0.435, 0.8474, -2.249, 0.0], ["Sb", 0.935, 0.3474, -2.249, 0.0], ["Sb", 0.065, 0.6526, 2.249, 0.0], ["Sb", 0.565, 0.1526, 2.249, 0.0], ["F", 0.4093, 0.9698, -3.756, 0.0], ["F", 0.9093, 0.4698, -3.756, 0.0], ["F", 0.0529, 0.1762, -3.08, 0.0], ["F", 0.5529, 0.6763, -3.08, 0.0], ["F", 0.1293, 0.7644, -2.265, 0.0], ["F", 0.6293, 0.2644, -2.265, 0.0], ["F", 0.231, 0.4414, -1.84, 0.0], ["F", 0.731, 0.9414, -1.84, 0.0], ["F", 0.3202, 0.0081, -1.062, 0.07], ["F", 0.8202, 0.5081, -1.062, -0.07], ["F", 0.4728, 0.7359, -0.531, -0.08], ["F", 0.9728, 0.2359, -0.531, 0.08], ["F", 0.0272, 0.7641, 0.531, 0.08], ["F", 0.5272, 0.2641, 0.531, -0.08], ["F", 0.1798, 0.4919, 1.062, -0.07], ["F", 0.6798, 0.9919, 1.062, 0.07], ["F", 0.269, 0.0586, 1.84, 0.0], ["F", 0.769, 0.5586, 1.84, 0.0], ["F", 0.3707, 0.7356, 2.265, 0.0], ["F", 0.8707, 0.2356, 2.265, 0.0], ["F", 0.4471, 0.3237, 3.08, 0.0], ["F", 0.9471, 0.8237, 3.08, 0.0], ["F", 0.0907, 0.5302, 3.756, 0.0], ["F", 0.5907, 0.0302, 3.756, 0.0]], "relaxed_in": "r²SCAN+rVV10"}, "bulk_crystal": {"cell": {"a": 5.009, "b": 5.343, "c": 8.516, "alpha": 76.8, "beta": 89.73, "gamma": 68.05}, "sites": [["Ag", "1a", 0, 0, 0], ["Sb", "2i", 0.2392, 0.5262, 0.7273], ["F", "2i", 0.1508, 0.2515, 0.2742], ["F", "2i", 0.1736, 0.2761, 0.6275], ["F", "2i", 0.1991, 0.2896, 0.9353], ["F", "2i", 0.3068, 0.7428, 0.8704], ["F", "2i", 0.3091, 0.7526, 0.546], ["F", "2i", 0.3623, 0.6955, 0.2214]], "relaxed_in": "r²SCAN+rVV10", "starting_structure": "a measured one from the Crystallography Open Database"}}, "ground_state": {"method": "r²SCAN+rVV10", "program": "dft", "energy_above_hull_meV_per_atom": 0, "magnetic_order": "antiferromagnetic", "kind_of_order_is_decided_in_this_method": false}, "notes_on_the_results": {"notes": ["The layer's gap comes out indirect, with its valence top at Γ and its conduction bottom at k = (0.5, 0), but by under 0.1 eV, too little for the method to settle.", "In HSE06, by the DFT code, at the same positions and without spin–orbit coupling, the layer's gap is 3.08 eV. The crystal's gap in HSE06 is 3.05 eV.", "In the DFT code's r²SCAN+rVV10, the layer's gap is 1.15 eV with spin–orbit coupling and 1.17 eV without. The run with it was started with the spins along the layer's normal.", "The cell given is the layer's magnetic one, with 2 times the area of its chemical cell.", "The remaining notes are on the crystal's structure and ground state.", "The magnetic order is undecided, since the lowest states are too close to rank with confidence.", "The gap depends on the order: in r²SCAN+rVV10 and on the same k-points, another state, with a net moment of 1.0 μB per formula unit, has a gap that is 0.10 eV narrower."]}, "run_times": {"this_property": ["r²SCAN+rVV10 single point, 9 runs (30 atoms, spin-polarised): from 17 s to 50 s (both of those: 48 k-points) on 16 vCPUs, summing to 5.1 min.", "r²SCAN+rVV10 relaxation in a fixed cell, 5 runs (30 atoms, 12 k-points, spin-polarised, cell with vacuum): from 74 s (4 steps) to 3.0 min (5 steps) on 16 vCPUs (AMD EPYC), summing to 8.9 min.", "r²SCAN+rVV10 single point with band energies, 4 runs (30 atoms, 12 k-points, spin-polarised, cell with vacuum): from 50 s (bands at 48 k-points) to 87 s (bands at 46 k-points) on 16 vCPUs (AMD EPYC), summing to 4.9 min.", "HSE06 single point with band energies (30 atoms, 6 k-points, bands at 3 k-points, spin-polarised, cell with vacuum): 9.8 min on 32 vCPUs (Intel Xeon).", "HSE06 single point (30 atoms, 24 k-points, spin-polarised): 12 min on 16 vCPUs (AMD EPYC).", "r²SCAN+rVV10+SOC single point with band energies (30 atoms, 8 k-points, bands at 11 k-points, cell with vacuum): 4.0 min on 16 vCPUs (AMD EPYC).", "Together these used 14 vCPU-hours."]}}